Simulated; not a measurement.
{"formula": "Pt2InGa", "space_group": "P2_1/m", "property": "electric field gradients and quadrupole couplings", "method": {"name": "r²SCAN", "program": "dft", "known_error": "These runs use's own PAW data, which differ from the ground state's."}, "notes": ["The gradients are for atoms at rest. Vzz is the tensor's principal value of largest size. A coupling is the size of eQVzz/h, for the isotope's tabulated quadrupole moment Q (Stone, IAEA, INDC(NDS)-0833, 2021).", "Spin–orbit coupling is left out, which can move the gradients at and beside Pt and In. In our tests it moved some heavy elements' by next to nothing, and Bi's in Bi₂Se₃ by over half.", "We haven't compared a gradient at Pt with measurement, so the known error doesn't cover it."], "caution": "Some of these results are doubtful; see the notes after them.", "structure": {"cell": {"a": 3.912, "b": 5.564, "c": 6.736, "beta": 93.26}, "sites": [["Pt", "4f", 0.2175, 0.0013, 0.2173], ["In", "2e", 0.7372, 0.25, 0.4273], ["Ga", "2e", 0.2967, 0.25, 0.9043]], "relaxed_in": "r²SCAN", "starting_structure": "a guess, made by putting other elements into another crystal's structure, and relaxing or resizing it with learned potentials"}, "values": {"sites": {"Pt": {"Vzz_1e21_V_per_m2": -34.2, "asymmetry": 0.18, "Vzz_axis": "along b (towards a neighbouring Pt)"}, "In": {"Vzz_1e21_V_per_m2": -8.45, "asymmetry": 0.97, "isotope": "115In", "quadrupole_coupling_size_MHz": 158, "highest_NQR_line_MHz": 24.2}, "Ga": {"Vzz_1e21_V_per_m2": -5.02, "asymmetry": 0.18, "isotope": "69Ga", "quadrupole_coupling_size_MHz": 20.7, "highest_NQR_line_MHz": 10.4}}}, "ground_state": {"method": "r²SCAN", "program": "dft", "energy_above_hull_meV_per_atom": 0, "magnetic_order": "none"}, "notes_on_the_results": {"notes": ["By Löwdin's projections in the DFT code, Pt's d orbitals hold 9.05 electrons, and dxy + dx²−y² − (dxz + dyz)/2 − dz² is +0.11, with z along the axis of Vzz. These counts move charge from anions to cations, so they compare only between sites with like neighbours, and to about 0.03 electron. A positive imbalance makes Vzz more positive, but uneven p orbitals, which aren't counted, often outweigh it.", "The gradient at Pt is what is left of large parts that cancel.", "At In and Ga, a coarser mesh of k-points may change the gradient by up to a quarter, or by 0.04 × 10²¹ V/m² where it is small.", "Where the asymmetry is near 1, Vzz's sign and axis say little.", "The remaining notes are on the crystal's structure and ground state.", "Learned potentials relaxed some other structures of this formula and put them higher, and DFT didn't calculate them, so one may still be lower."]}, "run_times": {"this_property": ["r²SCAN single point with electric field gradients (8 atoms, 2,700 k-points): 67 s on 16 vCPUs (Intel Xeon).", "r²SCAN single point with electric field gradients on a coarser k-mesh as a check (8 atoms, 1,280 k-points): 78 s on 4 vCPUs (Intel Xeon).", "r²SCAN single point (8 atoms, 648 k-points): 17 s on 16 vCPUs (AMD EPYC).", "Together these used 28 vCPU-minutes."]}}